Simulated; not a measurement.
{"formula": "Ag2MgGaF7", "space_group": "Imma", "property": "refractive index and optical absorption", "method": {"name": "r²SCAN by independent particles, moved to HSE06's gap, without excitons, local fields, phonons or spin–orbit coupling", "program": "dft", "known_error": "In our tests on 54 crystals with direct gaps over 1.2 eV, it missed the refractive index measured below the gap by 3% on average, while Abbe numbers were about a quarter too high, and absorption near the edge was often only half the measured."}, "notes": ["The onsets share the error of HSE06's gap. In our tests on 80 compounds of Cu or Ag, HSE06 missed the measured gap by 0.35 eV on average, and was usually too narrow.", "The remaining notes are on the crystal's structure and ground state.", "r²SCAN puts Cu's and Ag's filled d levels too high, so such a compound's gap is typically 1 to 2 eV too narrow, and can close."], "caution": "Some of these results are doubtful; see the notes after them.", "structure": {"cell": {"a": 7.252, "b": 10.189, "c": 7.674}, "sites": [["Ag", "4a", 0, 0, 0], ["Ag", "4c", 0.25, 0.25, 0.25], ["Mg", "4d", 0.25, 0.25, 0.75], ["Ga", "4b", 0, 0, 0.5], ["F", "4e", 0, 0.25, 0.8449], ["F", "8h", 0, 0.0917, 0.2831], ["F", "16j", 0.1883, 0.1141, 0.5742]], "relaxed_in": "r²SCAN", "starting_structure": "a calculated one from the Materials Cloud three-dimensional crystals database, as copied in the data set Massive Atomic Diversity"}, "values": {"refractive_index_at_long_wavelengths": 1.54, "electronic_permittivity": 2.37, "refractive_index_at_589_nm": 1.55, "birefringence_at_long_wavelengths": 0.002, "birefringence_at_589_nm": 0.002, "abbe_number": 64, "onset_of_direct_absorption_at_1_per_μm_eV": 4.83, "onset_above_band_gap_eV": 1.02, "onset_of_direct_absorption_at_10_per_μm_eV": 7.17, "direct_absorption_at_589_nm_per_μm": 0, "efficiency_of_an_ideal_solar_cell_0.5_μm_thick_by_direct_absorption_percent": 0.0}, "ground_state": {"method": "r²SCAN", "program": "dft", "energy_above_hull_meV_per_atom": 0, "magnetic_order": "none"}, "notes_on_the_results": {"notes": ["Every transition is moved up by 1.60 eV, which makes the least direct gap 3.86 eV, as in HSE06. The band gap in HSE06 is 3.80 eV, and without phonons nothing is absorbed between the two.", "The transition across r²SCAN's least direct gap, at Γ, is forbidden or nearly so: its Kane energy 2|p|²/m is under 0.01 eV. The first transition at that point whose mean Kane energy is 1 eV or more lies 2.71 eV higher.", "Direct absorption that is under 1 per μm, but can still matter in a thick piece, begins at the least direct gap of 3.86 eV.", "Some polarisation reaches 1 per μm at 4.77 eV, and at 4.94 eV all of them do, a spread of 0.17 eV. By axis, it is first reached at 4.94 eV along a, 4.82 eV along b and 4.77 eV along c.", "Spin–orbit coupling, which is left out, narrows the band gap by 0.06 eV, and may move the onsets by as much."]}, "run_times": {"this_property": ["HSE06 single point with band energies (22 atoms, 45 k-points, bands at 1 k-point): 85 s on 16 vCPUs (Intel Xeon).", "r²SCAN single point with independent-particle optics, 2 runs (22 atoms, 4×4×4 k-mesh): 23 s (1 k-point for the optics, 31 empty bands) and 5.7 min (63 empty bands) on 4 vCPUs (AMD EPYC).", "Together these used 47 vCPU-minutes."]}}